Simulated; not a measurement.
{"formula": "SbSe2", "space_group": "R-3m", "property": "optical response and colour of a metal", "method": {"name": "r²SCAN+rVV10", "program": "dft", "known_error": "In our tests on 21 metals, its reflectance near 633 nm missed the measured one by 4 percentage points in the median, but by 19 to 28 in copper, TiN and AuAl₂, and in an earlier test by 38 in VN."}, "notes": ["The spectrum is that of independent particles, without local fields or spin–orbit coupling. The free electrons' damping isn't calculated, but taken as 0.1 eV. The transitions between bands are smeared by 0.1 eV, and their lifetimes, which would smooth peaks and dips, are left out.", "A reflectance is a flat surface's at normal incidence, and the colour is that of its mirror reflection in daylight. They and ε are means over polarisations. The film is free-standing and has that mean ε, and the sunlight is AM1.5G. The sphere is far smaller than the wavelength, and a value for a range is a mean over photon energy. The dip is the lowest clear local minimum from 390 to 750 nm, and its place is only rough.", "Local fields would change ε most for light polarised perpendicular to its layers.", "The lowest plasmon is taken as the first energy at which ε₁ rises through zero with an ε₂ under 2, or under 5 if that zero is sharp. The strongest peak of energy loss can lie far higher."], "values": {"unscreened_plasma_energy_of_free_electrons_eV": 3.3, "least_unscreened_plasma_energy_over_polarisations_eV": 1.88, "polarisation_of_plasmon_and_onset": "across c", "lowest_plasmon_eV": 0.99, "interband_onset_eV": null, "width_of_clear_window_above_plasmon_eV": 0.07, "reflectance_percent": {"450 nm": 43, "550 nm": 32, "633 nm": 30, "650 nm": 31}, "permittivity_at_633_nm": {"ε1": 8.4, "ε2": 6.1}, "dip_in_reflectance": {"wavelength_nm": 610, "reflectance_percent": 29}, "interband_ε2": {"0.5 eV": 2.1, "0.75 eV": 0.01, "1 eV": 0.5, "1.25 eV": 4.0, "1.5 eV": 6.4, "2 eV": 5.3, "3 eV": 15, "5 eV": 11}, "colour_CIELAB": {"L*": 63, "a*": 2, "b*": -13, "C*": 13}, "sunlight_absorbed_by_an_opaque_piece_percent": 62, "daylight_through_a_10_nm_film_percent": 52, "width_of_hyperbolic_range_eV": 0.2, "absorption_of_a_small_sphere_in_water_um2_per_um3": {"400 to 700 nm": 5.2, "700 to 1350 nm": 5.8}, "mean_interband_ε2_from_800_to_2500_nm": 2.2}, "structure": {"cell": {"a": 3.844, "c": 37.536}, "sites": [["Sb", "3a", 0, 0, 0], ["Sb", "3b", 0, 0, 0.5], ["Se", "6c", 0, 0, 0.1222], ["Se", "6c", 0, 0, 0.2891]], "relaxed_in": "r²SCAN+rVV10", "starting_structure": "a calculated one from the Alexandria database"}, "ground_state": {"method": "r²SCAN+rVV10", "program": "dft", "energy_above_hull_meV_per_atom": 62, "magnetic_order": "none"}, "notes_on_the_results": {"notes": ["The free electrons' plasma energy is 3.30 eV (3.8 across c and 1.9 along c). The plasmon is given for light polarised across c, where the crystal conducts best. With the transitions between bands, the lowest plasmon lies at 0.99 eV, where that polarisation's ε₁ rises through zero and ε₂, with the free electrons' part, is 2.0. With such a loss a zero counts only if its width is under a fifth of its energy, and this one's width is 0.10 eV, which depends on the assumed damping. By axis, the lowest plasmons are: 0.99 eV across c and 0.72 eV along c.", "Up to 8 eV, the mean ε₂ of the transitions between bands has local peaks of 7.3 at 1.8 eV and 21 at 4.3 eV. For light polarised across c, the ε₂ of the transitions between bands is already over 1 at 0.3 eV, the lowest energy that is looked at, so no onset is given. But it falls under 1 higher up. Counting only energies below 5 eV, it stays there longest from 0.52 eV, and that stretch ends at 1.05 eV. It stays under 1 from the plasmon up to 1.05 eV, which is a clear window of 0.07 eV, less than the transitions are smeared by.", "At 633 nm, depending on the polarisation, it reflects 28% across c and 33% along c, a contrast of 5 points.", "Between 0.5 and 5 eV, a small sphere of it in water absorbs with its most prominent peak at 0.91 eV, where its cross-section for each volume is 31 μm² per μm³ and ε is −3.6 + 2.1i for the polarisation that absorbs most. By 5 eV that cross-section has risen further, to 51. The sphere's plasmon needs ε₁ near −3.5 and a small ε₂.", "From 0.74 eV to 0.94 eV the crystal is hyperbolic: ε₁ is negative for one polarisation and positive for another, and in both larger in size than ε₂. The loss matters least at 0.78 eV, where ε is −11 + 3.0i across c and 2.8 + 0.74i along c. Its lower end is set by the positive ε₁, and just beyond it ε is 0.68 + 0.90i along c. Its upper end is set by the negative ε₁, and just beyond it ε is −1.7 + 2.0i across c.", "The remaining notes are on the crystal's structure and ground state.", "The crystal lies 62 meV per atom above another structure of this formula, one built by analogy with a form of BiSe₂, in space group C2/m."]}, "run_times": {"this_property": ["r²SCAN+rVV10 single point with independent-particle optics (6 atoms, 432 k-points, 45 empty bands): 11 min on 4 vCPUs (AMD EPYC)."]}}